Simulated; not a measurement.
{"step": "CH3CH(C)NCHC* → CH3C(C)NCHC* + H*", "face": "Ni(111)", "about": "Part of a network of reactions for the thermal atomic layer deposition of Ni on itself. The slab was cut from the crystal at rev-vdW-DF2's lattice (a = 3.497 Å), and is 6.1 Å thick, with its lowest 50% of atoms held. It's a magnet in rev-vdW-DF2, with up to 0.7 μB on an atom, and the learned potentials that proposed its structures take no spin. In rev-vdW-DF2's tests of this slab with Cl, CO and an adatom, a finer k-mesh than the energies' moved an energy of adsorption by up to 0.01 eV (0.8%), a wider cell (where the site was the same) by 0.007 eV (0.4%), and more held layers by 0.01 eV (0.6%), where the percentages are of those energies' mean size. r²SCAN+rVV10 makes the clean slab a stronger magnet than rev-vdW-DF2 does (0.81 μB an atom against 0.65), and can stand apart on it: counted from CH₄ and H₂, it puts a C atom 0.48 eV higher, against at most 0.13 on the pure metals without spin.", "method": "Plane-wave PAW DFT in our DFT code. rev-vdW-DF2 made the structures and vibrations, from starts that learned potentials proposed, and r²SCAN+rVV10, optB88-vdW and RPBE are single points on those structures. optB88-vdW is close kin to rev-vdW-DF2, so their agreement shows little, and RPBE has no dispersion, so it binds large fragments too weakly. A star marks what is adsorbed. Each fragment is alone in its cell on a clean face, where a film that grows is crowded and rough. Energies are electronic, with no zero-point energy unless they say so. The slab is Ni64, with its lowest 32 atoms held, in a cell of 0.85 nm² by 22.5 Å, with a dipole correction. Its k-mesh is 2×2 shifted for structures and 3×3 shifted for energies, which are extrapolated from a Gaussian smearing of 0.2 eV. Each energy had a search for lower electronic states. rev-vdW-DF2's also tested for a magnet, and the other methods have spin only where it found one. Wavenumbers are with the slab held still, so by the reduced mass the stretch of a bond to one of its atoms is too low, by up to about half where that atom is much the lighter. Reactants and products are each at their lowest found, and apart, from runs that aren't among those timed here. Atoms count as bonded within 1.22 times the sum of their covalent radii plus 0.1 Å, and hollows of different stacking aren't told apart.", "search": "The learned potential PET-MAD began 18 scans and 40 guesses with the bonds half made, and refined the lowest, which it also tried at 24 other places. Another learned potential climbed from 32 copies of the lowest tops. DFT tried 3 of the lowest paths, and a lower one may exist. Moves between sites and conformers are taken to be faster than the step. One calculator jumped between all these structures, which is the likely cause of any warning on its trajectory's energy.", "known_errors": ["Against 15 barriers of small molecules on Ru, Rh, Ir and NiAl, derived from measurements (three are those of functionals that match molecular beams, one of them RPBE), the mean absolute error was 0.41 eV (46% of the mean size) in rev-vdW-DF2, 0.50 (55%) in r²SCAN+rVV10, 0.35 (39%) in optB88-vdW and 0.16 (18%) in RPBE. On average rev-vdW-DF2 put the 7 from the gas 0.56 eV (77%) too low, the 5 splittings on the surface 0.29 eV (31%) too low and the 3 recombinations 0.28 eV (22%) too high. In rev-vdW-DF2, 29 differences between them of over 0.2 eV (0.87 on average) were 58% off, and 86% had the right sign. So rev-vdW-DF2 missed our pass mark (0.2 eV and 25%, with differences under 50% off and 85% right in sign). RPBE met it. Trends between faces are barely tested. No measured case had a halogen, a precursor or a large ligand, or was on Mo or a silicide.", "A random 162 steps were searched again on PET-MAD alone, about three times as hard and from another seed. In rev-vdW-DF2 its top was over 0.1 eV lower (about 14% of a typical barrier) in 24, and that much higher in 11. Only 10 of the lower ones were converged saddles that lead to the products, and those were at most 0.5 eV lower.", "As a test of the program alone, VASP made r²SCAN+rVV10 single points on the same structures for 1099 steps of smaller fragments without spin. Its barriers differed from our DFT code's by a mean 0.004 eV (0.6% of their mean size), and by at most 0.03."], "outcome": "The top is a saddle that was converged on DFT's forces, with a negative curvature along its mode. DFT relaxations from its two sides gave the structures before and after it. Those could stop at 0.05 eV/Å, so either may be a shelf and no true minimum.", "top_above_the_reactants_eV": {"rev-vdW-DF2": 0.55, "r²SCAN+rVV10": 0.48, "optB88-vdW": 0.62, "RPBE": 0.72, "range": "0.24 eV, 41% of their mean size (0.14 eV without RPBE)"}, "reaction_energy_eV": {"rev-vdW-DF2": -0.48, "r²SCAN+rVV10": -0.54, "optB88-vdW": -0.44, "RPBE": -0.44, "range": "0.10 eV, 21% of their mean size (0.10 eV without RPBE)", "signs": "agree"}, "rates": {"about": "By transition-state theory, at kT/h over the highest in free energy of the top and the two sides, with no tunnelling, diffusion or count of equivalent paths. Where two fragments meet, a constant is per site, and is to be multiplied by both coverages. The adsorbate's atoms vibrate harmonically on a rigid slab, with imaginary modes and those under 50 cm⁻¹ raised to that, which understates the entropy of what is loosely bound.", "°C": [200, 300, 400], "forward": {"rev-vdW-DF2_zero_point_change_to_the_top_eV": -0.17, "rev-vdW-DF2_prefactor_over_the_top_at_300_°C_per_s": "9.2e+12", "log10_rate_constant_per_s": {"rev-vdW-DF2": [8.9, 9.7, 10.3], "r²SCAN+rVV10": [9.6, 10.2, 10.7], "optB88-vdW": [8.2, 9.1, 9.7], "RPBE": [7.1, 8.2, 8.9], "range": [2.5, 2.0, 1.8], "range_without_RPBE": [1.4, 1.1, 1.0]}}, "backward": {"rev-vdW-DF2_zero_point_change_to_the_top_eV": -0.02, "rev-vdW-DF2_prefactor_over_the_top_at_300_°C_per_s": "2.5e+12", "log10_rate_constant_per_s": {"rev-vdW-DF2": [1.7, 3.6, 4.9], "r²SCAN+rVV10": [1.7, 3.6, 4.9], "optB88-vdW": [1.3, 3.3, 4.7], "RPBE": [0.2, 2.4, 3.9], "range": [1.5, 1.2, 1.0], "range_without_RPBE": [0.4, 0.3, 0.2]}}}, "in_rev-vdW-DF2": {"apart": {"CH3CH(C)NCHC*": "C to 3 Ni (×2)", "CH3C(C)NCHC*": "C to 3 Ni (×2)", "H*": "H to 3 Ni"}, "along_the_path": {"before": {"eV_against_the_top_on_the_structures_mesh": -0.54, "parting_C5–H6_Å": 1.11, "bonded": "C to 3 Ni (×2)"}, "top": {"eV_against_the_top_on_the_structures_mesh": 0.0, "parting_C5–H6_Å": 1.52, "bonded": "C to 3 Ni (×2); H to 1 Ni"}, "after": {"eV_against_the_top_on_the_structures_mesh": -0.97, "parting_C5–H6_Å": 3.2, "bonded": "C to 3 Ni (×2); H to 3 Ni"}}, "at_the_top": {"bonds_to_the_slab_Å": {"C1–Ni(s)": [1.84, 1.87, 1.87], "H6–Ni(s)": [1.58], "C7–Ni(s)": [1.81, 1.85, 1.91]}, "own_bonds_Å": {"C1–C2": 1.43, "C2–N4": 1.31, "N4–C5": 1.4, "C5–C7": 1.45, "C5–C8": 1.51}, "bader_charge_e": -0.8, "bader_charges_e": {"C1": -0.45, "C2": 0.58, "N4": -1.03, "C5": 0.37, "C7": -0.43, "C8": 0.04}, "work_function_eV": {"clean": 5.33, "with_it": 5.08}, "d_band_centre_of_the_bonded_atoms_when_clean_eV": -1.46, "moment_of_the_cell_μB": {"clean": 41.45, "with_it": 38.87}, "largest_move_of_a_slab_atom_Å": 0.15, "wavenumbers_cm-1": "888i 94 116 149 176 256 316 354 398 437 477 499 571 622 677 733 858 872 986 1011 1120 1175 1221 1314 1350 1390 1412 1426 1546 2939 3004 3012 3032", "structure_Å": "C1 0.00 0.00 1.24; C2 0.17 -0.40 2.60; H3 -0.72 -0.46 3.24; N4 1.31 -0.75 3.15; C5 2.50 -0.72 2.42; H6 2.37 -2.01 1.60; C7 2.62 0.11 1.24; C8 3.73 -1.03 3.24; H9 3.92 -0.17 3.91; H10 4.61 -1.18 2.60; H11 3.56 -1.92 3.86; Ni(s) -0.01 -1.41 0.02; Ni(s) -1.21 0.79 0.09; Ni(s) 1.29 0.79 0.15; Ni(s) 2.54 -1.44 0.13; Ni(s) 3.80 0.81 0.06"}}, "run_times": ["a search for a fragment's poses with the learned potential PET-MAD (75 atoms): 432 s on 16 vCPUs (AMD EPYC).", "a search for a step's saddles with the learned potential PET-MAD (75 atoms): 1,793 s on 16 vCPUs (Intel Xeon).", "rev-vdW-DF2 search for a saddle and its ends in our DFT code, with the learned potential PET-MAD choosing the steps, 2 runs (75 atoms): 972 to 1,680 s each on 16 vCPUs (Intel Xeon).", "rev-vdW-DF2 relaxation of a slab in our DFT code (64 atoms): 78 s on 16 vCPUs (AMD EPYC).", "rev-vdW-DF2 single point on a slab in our DFT code, with a search for lower electronic states, 3 runs (64 to 75 atoms): 145 to 175 s each on 16 vCPUs (AMD EPYC, Intel Xeon).", "r²SCAN+rVV10 single point on a slab in our DFT code, with a search for lower electronic states, 2 runs (64 to 75 atoms): 550 to 937 s each on 16 vCPUs (Intel Xeon).", "optB88-vdW single point on a slab in our DFT code, with a search for lower electronic states, 2 runs (64 to 75 atoms): 152 to 158 s each on 16 vCPUs (AMD EPYC).", "RPBE single point on a slab in our DFT code, with a search for lower electronic states, 2 runs (64 to 75 atoms): 117 to 316 s each on 16 vCPUs (AMD EPYC, Intel Xeon).", "searches for saddles and their ends with a learned potential, and not DFT (75 atoms): 14 s on one shared H100.", "rev-vdW-DF2 force constants of an adsorbate by finite differences in our DFT code, 2 runs (75 atoms): 526 to 780 s each on 16 vCPUs (AMD EPYC, Intel Xeon)."]}